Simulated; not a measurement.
{"formula": "Cu3Cr4O12", "space_group": "Im-3", "property": "orbital make-up of the electronic states", "method": {"name": "r²SCAN+U (U = 3 eV on Cu and 1 eV on Cr), with Löwdin's projections of the states", "program": "our DFT code", "known_error": "In our tests on eleven compounds of Cr to Ni, VASP's U, which acts on other orbitals than our DFT code's, gave the d states 1 to 9 points more of the valence edge, in one made the lowest empty state another band's, and moved the d states' centre up by up to 0.4 eV and the anion's p down by up to 0.6 in the five where those were compared, while another choice of orbitals often changes a share by 10 to 60% of itself."}, "notes": ["Our DFT code projects the states on free atoms' orbitals, made orthogonal by Löwdin's method, and our own script averages over energy, so counts and shares are approximate.", "A shell's centre is the mean energy of the middle 80% of its filled states, over all its element's atoms, and its marks are the means around their 10% and 90% points. Its count includes its share of the bonds, so a formally empty shell has one too.", "What a shell has below the lowest energy that is counted, as in the 2s bands of N, O and F, is left out, so its count can be short.", "Energies are from the Fermi level, and states are counted down to −12 eV. A shell may have gaps between its marks, so its centre is a mean and needn't be a level. Weight in a distant band can pull a mark far out, and the centre too.", "The U lowers the filled states of the shell that it acts on and raises the empty ones, so these figures depend on its size.", "Densities of states are of both spins, and are converged to about 5%, except beside narrow peaks and in dips. Those at the Fermi level are averaged over about 0.1 eV, so beside a steep edge they take in its tail.", "The rest of the states lies in shells that aren't named, such as most elements' outer s, or in no orbital, as between the atoms. Most metals' empty p shells aren't projected on, so their neighbours' counts and shares take in part of that weight.", "The remaining notes are on the crystal's structure and ground state.", "r²SCAN+U can choose the wrong magnetic order, or give one to a crystal that really has none."], "caution": "The crystal's structure or ground state is in some doubt; see the notes after the results.", "values": {"filled_shells": {"Cu 3d": {"electrons_per_atom": 9.1, "centre_eV": -4.5, "lower_mark_eV": -6.4, "upper_mark_eV": -2.4}, "Cr 3d": {"electrons_per_atom": 4.0, "centre_eV": -3.42, "lower_mark_eV": -6.4, "upper_mark_eV": -0.7}, "O 2p": {"electrons_per_atom": 4.9, "centre_eV": -3.89, "lower_mark_eV": -6.5, "upper_mark_eV": -1.3}}, "states_at_the_fermi_level_per_eV_per_atom": 0.22, "mean_states_per_eV_per_atom_in_ranges_from_the_fermi_level": {"−1.5 to 0 eV": 0.43, "−0.3 to 0 eV": 0.22, "0 to 0.3 eV": 0.21, "0 to 1.5 eV": 0.32}, "shares_at_the_fermi_level_percent": {"O 2p": 51, "Cr 3d": 45, "Cu 3d": 1, "the rest": 3}, "states_at_the_fermi_level_per_eV_per_atom_of_its_element": {"Cu 3d": 0.018, "Cr 3d": 0.46, "O 2p": 0.18}}, "structure": {"cell": {"a": 7.149}, "sites": [["Cu", "6b", 0, 0.5, 0.5], ["Cr", "8c", 0.25, 0.25, 0.25], ["O", "24g", 0, 0.1793, 0.3135]], "relaxed_in": "r²SCAN+U (U = 3 eV on Cu and 1 eV on Cr)", "starting_structure": "a calculated one from the Alexandria database"}, "ground_state": {"method": "r²SCAN+U", "program": "our DFT code", "energy_above_hull_meV_per_atom": 94, "magnetic_order": "antiferromagnetic"}, "notes_on_the_results": {"notes": ["Within 1.5 eV of the Fermi level the density of states, per eV and atom and averaged over about 0.1 eV, is highest (0.82) at −1.40 eV. Within 1.5 eV of the Fermi level it is lowest (0.000) at the upper end of that range.", "The remaining notes are on the crystal's structure and ground state.", "In its magnetic order, a distortion strains the crystal by up to 0.9% and shifts atoms by up to 0.02 Å, which is averaged out in the structure that is given.", "The electrons with a U may settle in several states, and this is the lowest that a search found in this cell.", "The crystal comes out as a metal with its U, which suits insulators: a U favours moments, and an order of charges or orbitals that would open a gap can be missed."]}, "run_times": {"this_property": ["Our DFT code, r²SCAN+U single point with density of states (38 atoms, 5×5×5 k-mesh, 810-point k-mesh for the density of states, spin-polarised): 11 min on 16 vCPUs (AMD EPYC)."]}}